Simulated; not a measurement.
{"formula": "SnS2", "space_group": "P-3m1", "property": "relaxed structure and ground state", "method": {"name": "BEEF-vdW", "program": "VASP 6.6.1", "in_general": "The crystal is relaxed with density functional theory in VASP, a plane-wave PAW code, using BEEF-vdW, a nonlocal van der Waals functional that was trained on molecules, solids and surfaces, with spin. DFT starts from a learned potential's guess (PET-MAD or PET-OMat) where that lies near the starting structure, and from the starting structure too where the guess goes far. A few collinear magnetic orders are tried wherever a moment survives, and the relaxation keeps the starting symmetry unless such an order lowers it. All this is at 0 K, for perfectly ordered crystals, without zero-point energy, spin–orbit coupling or a Hubbard U. VASP gives the energies, forces and stresses, and our own optimiser moves the atoms and the cell, with the stress corrected for the finite cutoff."}, "structure": {"cell": {"a": 3.72, "c": 6.413}, "sites": [["Sn", "1a", 0, 0, 0], ["S", "2d", "1/3", "2/3", 0.2303]], "relaxed_in": "BEEF-vdW", "starting_structure": "a measured one from the Crystallography Open Database", "before_relaxation": {"space_group": "P-3m1", "cell": {"a": 3.646, "c": 5.893}, "sites": [["Sn", "1a", 0, 0, 0], ["S", "2d", "1/3", "2/3", 0.2473]]}}, "values": {"volume_Å3_per_atom": 25.62, "density_g_per_cm3": 3.95, "formation_energy_eV_per_atom": -0.389, "band_gap_eV": 1.59, "least_direct_gap_eV": 1.87, "magnetic_order": "none"}, "measured": ["Measured at 294 K: a = 3.646 Å and c = 5.893 Å (Dalton transactions, 2016; COD 7038079). The relaxed volume is 13.3% larger. In the measured cell, the relaxed fractional coordinates put every atom within 0.10 Å of its measured place."], "notes_on_the_results": {"notes": ["Relaxed SnS₂: space group P-3m1, 3 atoms in the primitive cell, 25.62 Å³ per atom, 3.95 g/cm³", "Neighbours: Sn has 6 S at 2.61 Å [SnS₆ octahedron]. S has 3 Sn at 2.61 Å. The shortest Sn–Sn distance is 3.72 Å.", "The strongest bonds, judged by their lengths, form layers, and the shortest contact between those is S–S at 4.07 Å.", "Formation energy: −0.389 eV per atom, from grey Sn (space group Fd-3m) and orthorhombic S₈ (space group Fddd).", "Magnetism: no moments survive from a start with parallel spins.", "Band gap (BEEF-vdW): 1.59 eV, indirect, from a point near k = (0.15, 0, 0.14) to a point near k = (0, 0.48, 0.35). The least direct gap is 1.87 eV, at a point near k = (0, 0.48, 0.29). Here k is in the reciprocal axes of the conventional cell."]}, "run_times": {"this_calculation": ["The learned potential PET-MAD, first guess at the structure, which DFT may not use (3 atoms): 9 s on 4 vCPUs (Intel Xeon).", "VASP, BEEF-vdW single point (3 atoms, 75 k-points, spin-polarised, light settings): 17 s on 16 vCPUs (AMD EPYC).", "The learned potential PET-OMat, finite-difference Hessian to precondition DFT's relaxation, 2 runs (3 atoms): 8 to 9 s each on 4 vCPUs (AMD EPYC).", "VASP, BEEF-vdW relaxation, 2 runs (3 atoms): 46 s (75 k-points, 4 steps) and 71 s (288 k-points, 3 steps) on 16 vCPUs (AMD EPYC).", "VASP, BEEF-vdW single point with band energies (3 atoms, 144 k-points, bands at 186 k-points): 47 s on 16 vCPUs (AMD EPYC).", "Together these used 50 vCPU-minutes."]}}